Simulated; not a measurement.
{"formula": "Sr4NiRh3O12", "space_group": "Im-3m", "property": "relaxed structure and formation energy", "method": {"name": "r²SCAN+U (U = 2.4 eV on Ni)", "program": "dft", "known_error": "On oxides and halides with a U in our tests, it missed measured formation enthalpies by 0.03 eV per atom and volumes by 1% on average. Its competing phases and elements may have used any of our builds. Put on one zero, their energies agreed within 0.13 meV per atom in nine of ten, but about one magnetic run in fifty ended in another state."}, "notes": ["A learned potential took the relaxation's first steps, and DFT finished it. No distortion of lower symmetry was looked for, except any that an order of spins or orbitals brings, so the crystal may be unstable against one.", "The hull is built from a list of measured and predicted phases of these elements, in the same method. Most of those were relaxed by a learned potential and then loosely by DFT, which in a few left the potential's cell as it was.", "The energies of the metals with a U, and of O₂, F₂ and Cl₂, each have a shift that is fitted to measured formation enthalpies.", "The states at the Fermi level are averaged over about 0.1 eV.", "A label such as O1 counts that element's sites, in the structure's order.", "The formation energy is relative to fcc Sr (ferromagnetic in r²SCAN, unlike the real metal; the moments lower that metal by about 8 meV per Sr atom), Ni's fitted energy, fcc Rh and O₂'s fitted energy.", "Our list of phases has no other structure of this formula, so none was compared.", "The calculation leaves out spin–orbit coupling, which is strong on Rh, and can change or remove the moments, and with them the order and any gap.", "r²SCAN+U can choose the wrong magnetic order, or give one to a crystal that really has none."], "caution": "Some of these results are doubtful; see the notes after them.", "structure": {"cell": {"a": 7.868}, "sites": [["Sr", "8c", 0.25, 0.25, 0.25], ["Ni", "2a", 0, 0, 0], ["Rh", "6b", 0, 0.5, 0.5], ["O", "12d", 0.25, 0, 0.5], ["O", "12e", 0.2563, 0, 0]], "relaxed_in": "r²SCAN+U (U = 2.4 eV on Ni)", "before_relaxation": {"source": "a calculated one from the Alexandria database", "space_group": "Im-3m", "cell": {"a": 7.98}, "sites": [["Sr", "8c", 0.25, 0.25, 0.25], ["Ni", "2a", 0, 0, 0], ["Rh", "6b", 0, 0.5, 0.5], ["O", "12d", 0.25, 0, 0.5], ["O", "12e", 0.2552, 0, 0]]}}, "values": {"formation_energy_eV_per_atom": -1.882, "energy_above_hull_meV_per_atom": 41, "band_gap_eV": 0.0, "states_at_fermi_level_per_eV_per_atom": 0.29, "unenhanced_sommerfeld_coefficient_mJ_per_K2_per_mol_of_atoms": 0.69, "density_g_per_cm3": 6.21, "volume_Å3_per_atom": 12.17, "magnetic_order": "ferromagnetic", "kind_of_order_is_decided_in_this_method": true, "net_moment_μB_per_formula_unit": 8.07, "dimensions_of_bonding": 3, "is_polar": false, "nearest_neighbours_Å": {"Rh–O": 1.92, "Ni–O": 2.02, "Sr–O": 2.78}, "neighbours": {"Sr": "12 O at 2.78 Å [SrO₁₂ cuboctahedron]", "Ni": "6 O at 2.02 Å [NiO₆ octahedron]", "Rh": "6 O (2 at 1.92 and 4 at 1.97 Å) [RhO₆ octahedron]", "O1": "2 Rh at 1.97 Å (180° apart) and 4 Sr at 2.78 Å", "O2": "1 Rh at 1.92 Å, 1 Ni at 2.02 Å (Rh–O–Ni 180°) and 4 Sr at 2.78 Å"}, "shortest_distances_of_other_pairs_Å": {"Sr–Ni": 3.41, "Sr–Rh": 3.41, "Sr–Sr": 3.93, "Ni–Rh": 3.93, "Rh–Rh": 3.93}, "lowest_mixture_of_other_formulas": [{"formula": "SrRhO3", "space_group": "Cmcm", "share_of_atoms": 0.75, "formation_energy_eV_per_atom": -1.942, "structure_is_by_analogy": true}, {"formula": "SrNiO3", "space_group": "Pnma", "share_of_atoms": 0.25, "formation_energy_eV_per_atom": -1.87, "structure_is_from": "our own calculations"}], "energy_above_that_mixture_meV_per_atom": 41}, "notes_on_the_results": {"notes": ["Through its 12 O, Sr shares faces with 6 Sr, 2 Ni and 6 Rh, and corners with 12 Sr. Through its 6 O, Ni shares faces with 8 Sr, and corners with 6 Rh. Through its 6 O, Rh shares faces with 8 Sr, and corners with 2 Ni and 4 Rh (Rh–O–Rh 180°).", "Occupations of the d shells' natural orbitals, out of 1 for each spin, with U = 2.4 eV on Ni: Ni, majority 1.00 × 3, 0.98 × 2 and minority 0.98 × 3, 0.15 × 2.", "The electrons with a U may settle in several states, and this is the lowest that a search found in this cell.", "The crystal comes out as a metal with its U, which suits insulators: a U favours moments, and an order of charges or orbitals that would open a gap can be missed."]}, "run_times": {"relaxation_and_ground_state": ["The learned potential PET-OMat, first guess at the structure, which DFT may not use (20 atoms): 12 s on 4 vCPUs (AMD EPYC).", "r²SCAN+U single point, 11 runs (20 atoms): from 6 s (3×3×3 k-mesh, spin-polarised, light settings) to 23 s (5×5×5 k-mesh, spin-polarised, light settings) on 4 vCPUs (AMD EPYC), summing to 2.8 min.", "r²SCAN+U single point, 10 runs (spin-polarised): from 7 s (40 atoms, 54 k-points, light settings) to 2.2 min (40 atoms, 240 k-points) on 16 vCPUs, summing to 6.5 min.", "r²SCAN+U search for the lowest filling of the orbitals, 2 runs (20 atoms, 3×3×3 k-mesh, spin-polarised, light settings): 10 to 24 s each on 4 vCPUs (AMD EPYC).", "r²SCAN+U relaxation, 5 runs: from 9 s (20 atoms, 6×6×6 k-mesh, 5 steps) to 1.8 min (80 atoms, 75 k-points, spin-polarised, 6 steps) on 16 vCPUs, summing to 3.9 min.", "r²SCAN+U single point with band energies, 2 runs (20 atoms, 8×8×8 k-mesh, spin-polarised): 11 s (bands at 2 k-points) and 23 s (bands at 50 k-points) on 16 vCPUs (AMD EPYC).", "Together these used 3.2 vCPU-hours."]}}